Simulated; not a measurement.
{"formula": "Ag2SiSe3", "space_group": "P2_1/c", "property": "doping limits", "method": {"name": "r²SCAN supercells of the charged native defects, at one k-point, corrected for their size, and set against HSE06's band edges", "program": "VASP 6.6.1, with our DFT code for the band edges and the permittivity, and pydefect 0.10.1 for the correction", "known_error": "Where two crystals' limits differed by 0.75 eV or more, the one with the lower value had reached the higher measured carrier density in 26 of 26 p-type pairs, mostly against three oxides, and 36 of 47 n-type ones, and in wide gaps the limits can be too hopeful by 0.7 eV or more."}, "notes": ["The limits are from vacancies of Ag, Si and Se; the vacancy of a whole Si₂Se₆ ion; interstitial Ag, Si and Se; the antisites Se on Ag, Se on Si, Ag on Se, Si on Ag and Si on Se. Net charges are in brackets, with any spin. With its electrons paired, each is taken at its usual charges, or, if it has none, at growing charges of both signs, up to one that is too great for it, and beyond 4 only as far as its ions' full charges lead. Unpaired electrons are tried where one of those states has a level for them. A listed state needn't be the defect's stable one anywhere in the gap, and at a high charge may include carriers that the host traps beside it. No molecular ion was calculated as an interstitial. The supercell has 48 atoms, and its images lie 9.8 Å apart. There, at one mean-value k-point, away from Γ, VASP relaxed 67 defect structures with PBEsol, and then, with r²SCAN, each defect's best at each charge that it held. A relaxation stops, often at its first step in the second functional, once it is predicted to gain under 4 meV more in the first or 8 meV in the second, and that gain is counted. One that runs out of steps may have up to 50 meV left. The size correction (after Kumagai and Oba) uses a static permittivity of 10.3 to 12.2 by axis.", "A limit is the Fermi level at which the first of these native defects costs nothing, and says nothing of whether a dopant dissolves or is shallow.", "The remaining notes are on the crystal's structure and ground state.", "r²SCAN puts Cu's and Ag's filled d levels too high, so such a compound's gap is typically 0.6 to 1.1 eV too narrow, and can close."], "structure": {"cell": {"a": 6.865, "b": 6.967, "c": 13.838, "beta": 117.86}, "sites": [["Ag", "4e", 0.013, 0.1344, 0.3654], ["Ag", "4e", 0.266, 0.5412, 0.7605], ["Si", "4e", 0.341, 0.6551, 0.4993], ["Se", "4e", 0.0387, 0.7473, 0.8476], ["Se", "4e", 0.3448, 0.1772, 0.0239], ["Se", "4e", 0.3874, 0.6964, 0.1523]], "relaxed_in": "r²SCAN", "starting_structure": "a guess, made by putting other elements into another crystal's structure, and relaxing or resizing it with learned potentials"}, "values": {"host_band_gap_eV": 1.68, "p_type_limit_above_valence_band_eV": 0.16, "n_type_limit_below_conduction_band_eV": 0.6, "growth_for_these_limits": "the best for each doping"}, "ground_state": {"method": "r²SCAN", "program": "our DFT code", "energy_above_hull_meV_per_atom": 18, "magnetic_order": "none"}, "notes_on_the_results": {"notes": ["Aligned by the mean electrostatic potential, HSE06's valence-band top lies 0.39 eV below r²SCAN's, and its conduction-band bottom 0.18 eV above r²SCAN's, whose gap is 1.11 eV with the supercell's settings. The chemical potentials are bounded by the crystal's competing phases, calculated in our DFT code with r²SCAN at 0 K. Any lower form of its own formula is ignored. These energies put the crystal 18 meV per atom above its competing phases of other formulas, which is within the functional's error, so it is taken as level with them, which narrows the chemical potentials' range or fixes them.", "p-type limit: 0.16 eV, counted from the valence-band top into the gap. With the Fermi level there, interstitial Ag (+) costs nothing. By HSE06's edges that is too near the edge to tell whether p-type doping is hindered. This is with chemical potentials, counted from the elements at 0 K, of −0.27 eV for Ag, −1.58 eV for Si and 0.00 eV for Se, in equilibrium with elemental Se, solid Ag₈SiSe₆ from Alexandria and solid SiSe₂ (structure by analogy). The limit depends on how stable solid Ag₈SiSe₆ and solid SiSe₂ really are, for which only a predicted structure was used.", "In that growth, with the Fermi level at the valence-band top, the formation energies, in the order in which the donors would pin it, are −0.16 eV for interstitial Ag (+), 1.31 eV for Si on Ag (3+), 1.58 eV for the Se vacancy (2+), 0.94 eV for Se on Ag (+), 2.04 eV for Si on Ag (2+, spin 1/2), 1.58 eV for Ag on Se (+) and 2.00 eV for the Se vacancy (+, spin 1/2). For a lower form of the Se vacancy (2+), the Si₂Se₆ vacancy (4+) and interstitial Si (4+) there is only a rough estimate from PBEsol, by which each would pin the Fermi level later. Interstitial Ag (+) has 4 Se at 2.64 to 2.72 Å and 3 Ag at 2.85 to 3.10 Å.", "n-type limit: 0.60 eV, counted from the conduction-band bottom into the gap. With the Fermi level there, the Ag vacancy (−) costs nothing. This is with chemical potentials, counted from the elements at 0 K, of 0.00 eV for Ag, −0.50 eV for Si and −0.54 eV for Se, in equilibrium with elemental Ag, solid Ag₈SiSe₆ from Alexandria and solid SiSe₂ (structure by analogy).", "In that growth, with the Fermi level at the conduction-band bottom, the formation energies, in the order in which the acceptors would pin it, are −0.60 eV for the Ag vacancy (−), 0.80 eV for the Si vacancy (4−), 0.95 eV for the Si vacancy (3−, spin 1/2), 0.85 eV for the Se vacancy (2−), 1.56 eV for Si on Se (2−), 3.27 eV for interstitial Se (3−, spin 1/2), 2.31 eV for Ag on Se (2−, spin 1/2), 2.42 eV for interstitial Se (2−), 1.36 eV for the Se vacancy (−, spin 1/2), 1.51 eV for Ag on Se (−) and 1.54 eV for Si on Se (−, spin 1/2). Where a defect costs more at a greater charge, by these energies it never takes that charge with the Fermi level in the gap. For a lower form of interstitial Se (2−), interstitial Se (−) and Ag on Se (3−) there is only a rough estimate from PBEsol, by which each would pin the Fermi level later. Around the Ag vacancy (−), its 4 nearest Se (at first 2.68 to 2.81 Å away) move about 0.05 Å inwards, and its 2 nearest Ag (at first 2.95 to 3.00 Å away) move about 0.1 Å inwards.", "Se on Ag (3+), Se on Ag (2+), Se on Si (2+), Se on Si (+), Ag on Se (3+) and Ag on Se (2+) are left out, since each doesn't hold that charge here, and takes electrons from the valence band or from distant atoms. Whether a defect holds a charge was tested only in PBEsol or r²SCAN, so a state that is left out might be held with the Fermi level between r²SCAN's band edge and HSE06's. The p-type limit lies beyond r²SCAN's own band edge, so such a state could pin the Fermi level sooner.", "The remaining notes are on the crystal's structure and ground state.", "An estimate puts this formula's other structure higher. It rests on a stored DFT result in our DFT code's r²SCAN+rVV10, shifted by a fit to the scale of our DFT code's r²SCAN. Only the shift depends on a structure that a learned potential relaxed."]}, "run_times": {"this_property": ["Our DFT code, r²SCAN single point (24 atoms, 18 k-points): 22 s on 4 vCPUs (AMD EPYC).", "Our DFT code, HSE06 single point with band energies (24 atoms, 36 k-points, bands at 3 k-points): 8.3 min on 32 vCPUs (AMD EPYC).", "Our DFT code, r²SCAN single point with band energies (24 atoms, 36 k-points, bands at 4 k-points): 13 s on 16 vCPUs (AMD EPYC).", "Our DFT code, r²SCAN DFPT Γ-point phonons, permittivity and Born charges with their ground state (24 atoms, 48 k-points, further k-points of its own for the field's response): 8.9 min on 16 vCPUs (AMD EPYC).", "pydefect, finite-size charge corrections, 85 runs: 2 to 5 s each on 4 vCPUs, summing to 3.8 min.", "Its runs, timed or not, include those on the perfect crystal, and any on an element, but not those behind its hull of competing phases."]}}